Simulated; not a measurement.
{"formula": "Zr2Bi", "space_group": "I4/mmm", "property": "optical response and colour of a metal", "method": {"name": "r²SCAN", "program": "dft", "known_error": "In our tests on 21 metals, its reflectance near 633 nm missed the measured one by 4 percentage points in the median, but by 19 to 28 in copper, TiN and AuAl₂, and in an earlier test by 38 in VN."}, "notes": ["The spectrum is that of independent particles, without local fields or spin–orbit coupling. The free electrons' damping isn't calculated, but taken as 0.1 eV. The transitions between bands are smeared by 0.1 eV, and their lifetimes, which would smooth peaks and dips, are left out.", "A reflectance is a flat surface's at normal incidence, and the colour is that of its mirror reflection in daylight. They and ε are means over polarisations. The film is free-standing and has that mean ε, and the sunlight is AM1.5G. The sphere is far smaller than the wavelength, and a value for a range is a mean over photon energy.", "The lowest plasmon is taken as the first energy at which ε₁ rises through zero with an ε₂ under 2, or under 5 if that zero is sharp. The strongest peak of energy loss can lie far higher. Over 8 eV ε₁ often grazes zero, so the plasmon can be many eV wide, and another zero could have counted. Its energy hasn't been tested against measurement."], "caution": "The crystal's structure or ground state is in some doubt; see the notes after the results.", "structure": {"cell": {"a": 4.198, "c": 16.24}, "sites": [["Zr", "4c", 0, 0.5, 0], ["Zr", "4e", 0, 0, 0.1761], ["Bi", "4e", 0, 0, 0.3608]], "relaxed_in": "r²SCAN", "starting_structure": "a calculated one from the Open Quantum Materials Database"}, "values": {"unscreened_plasma_energy_of_free_electrons_eV": 3.62, "least_unscreened_plasma_energy_over_polarisations_eV": 2.45, "polarisation_of_plasmon_and_onset": "across c", "lowest_plasmon_eV": 16.91, "interband_onset_eV": null, "reflectance_percent": {"450 nm": 41, "550 nm": 45, "633 nm": 50, "650 nm": 52}, "permittivity_at_633_nm": {"ε1": -1.0, "ε2": 15}, "interband_ε2": {"0.5 eV": 38, "0.75 eV": 35, "1 eV": 31, "1.25 eV": 27, "1.5 eV": 25, "2 eV": 14, "3 eV": 12, "5 eV": 14}, "plasmonic_quality_−ε1/ε2_at_633_nm": 0.07, "colour_CIELAB": {"L*": 73, "a*": 3, "b*": 5, "C*": 6}, "sunlight_absorbed_by_an_opaque_piece_percent": 47, "daylight_through_a_10_nm_film_percent": 33, "width_of_hyperbolic_range_eV": 0.0, "absorption_of_a_small_sphere_in_water_um2_per_um3": {"400 to 700 nm": 17, "700 to 1350 nm": 5.6}, "mean_interband_ε2_from_800_to_2500_nm": 31}, "ground_state": {"method": "r²SCAN", "program": "dft", "energy_above_hull_meV_per_atom": 0, "magnetic_order": "none"}, "notes_on_the_results": {"notes": ["The free electrons' plasma energy is 3.62 eV (4.1 across c and 2.4 along c). The plasmon is given for light polarised across c, where the crystal conducts best. That polarisation's ε₁ first rises through zero at 1.98 eV, but with an ε₂ of 14 that is too damped to count as a plasmon. The lowest zero that is sharp, or has little loss, is the plasmon at 16.91 eV.", "Up to 8 eV, the mean ε₂ of the transitions between bands has a local peak of 15 at 4.9 eV. For light polarised across c, the ε₂ of the transitions between bands is already over 1 at 0.3 eV, the lowest energy that is looked at, so no onset is given. A clear window, in which it stays under 1 just above the plasmon, is looked for only where the plasmon lies under 5 eV.", "At 633 nm, depending on the polarisation, it reflects 48% across c and 54% along c, a contrast of 6 points.", "The absorption of a small sphere of it in water has no strong, clear peak between 0.5 and 5 eV, but rises to 37 μm² per μm³ by 5 eV. The sphere's plasmon needs ε₁ near −3.5 and a small ε₂.", "From 0.52 eV to 1.54 eV, ε₁ is negative for one polarisation and positive for another, and that is the widest of several such stretches. But to count as hyperbolic it has to be larger in size than ε₂ in both, and no such range is 0.05 eV wide. Within that stretch it comes nearest at 1.08 eV, where ε is −7.5 + 31i across c and 15 + 27i along c.", "The remaining notes are on the crystal's structure and ground state.", "Learned potentials relaxed some other structures of this formula and put them higher, and DFT didn't calculate them, so one may still be lower."]}, "run_times": {"this_property": ["r²SCAN single point with independent-particle optics (6 atoms, 512 k-points, 61 empty bands, k·p interpolation between the k-points): 6.5 min on 4 vCPUs (Intel Xeon)."]}}